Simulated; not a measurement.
{"material": "amorphous SiO₂/largely crystalline HfO₂ with an oxide layer of 75% In and 25% Mg", "family": "dipole layers between amorphous silica and largely crystalline hafnia", "design": {"dopant": "Mg", "codopant": "In", "share": 75}, "added_cations_1e14_per_cm2": {"In": 5.44, "Mg": 1.81}, "method": "Learned potentials made this structure. NEP89 quenched the two films, and PET-MAD relaxed them, and then, with every mass set to 25 u, melted the middle of the stack at 5000 K, held it at 3200 K for 4.5 ps, cooled it to 1400 K in 9 ps and then to 100 K, and relaxed it. r²SCAN at 500 eV (PAW, Γ point, dipole correction) then relaxed it for up to 12 steps, towards 0.12 eV/Å. Atoms tagged 0 stayed where the potentials put them, and those tagged 2 moved as one body. The undoped stacks' and crystalline oxides' values were calculated beforehand in the DFT code, with the same PAW files. A threshold shift is the vacuum step of a blank, which is the same stack with a layer of HfO₂, less this stack's.", "check_against_measurements": "This method missed its check: for six elements, differences between mean shifts were 0.32 V off, where 0.25 was allowed and predicting no change gives 0.44. That supports a large change's direction, and not its size. The other quantities are unchecked. No measured shift was compared for In.", "limits": "There is no silicon channel, gate metal or fixed charge, and the layer was put at the interface by hand. The potentials have no explicit long-range electrostatics. PET-MAD's energies favour large dipoles more than r²SCAN's do, so it probably exaggerates differences between layers. The slab's free faces can set its gap. The melt's height is fixed by an assumed volume for each oxide, which the added thickness mostly repeats.", "note": "This is one small glass. Its step scatters from glass to glass by 0.6 to 1.2 V, depending on the layer, so only the mean of many is a prediction. A state's shares are as the DFT code divides it among the atoms, and another division would give other shares.", "zero_of_the_shifts": "The blank only adds HfO₂ to HfO₂, which should shift nothing, yet its vacuum step lies 0.26 ± 0.05 V from that of the stack with no layer, for an unknown cause. So the zero of these shifts is unsure by about that much, and those from the blank were mostly more negative than the measured ones.", "threshold_shift_of_all_cells_V": {"mean": -0.276, "standard_error": 0.065, "cells": 128, "mean_from_the_stack_with_no_layer": -0.012}, "r2SCAN": {"vacuum_step_hafnia_less_silica_eV": -1.607, "slab_gap_eV": 3.186, "highest_filled_state_shares": {"Si": 0.04, "O": 0.96, "Hf": 0.0, "In": 0.0, "Mg": 0.0}, "lowest_empty_state_shares": {"Si": 0.03, "O": 0.55, "Hf": 0.05, "In": 0.33, "Mg": 0.04}, "threshold_shift_V": 0.986, "largest_force_left_eV_per_angstrom": 0.047, "dopants": {"In": {"effective_coordination_number": 4.57, "oxygen_bond_angstrom": 2.116, "share_of_its_oxygens_on_Si": 0.38, "share_of_its_oxygens_on_Hf": 0.62}, "Mg": {"effective_coordination_number": 3.91, "oxygen_bond_angstrom": 2.009, "share_of_its_oxygens_on_Si": 0.43, "share_of_its_oxygens_on_Hf": 0.29}}, "Si_O_Si_bridges": 43, "oxygens_on_one_Si": 11, "O_O_bonds": 0}, "structure_from_the_learned_potentials": {"cell_angstrom": [10.5, 10.5, 29.0], "elements": "Si O O Si Si O O O O Si O O O Si O Si O Si O O O O Si O Si Si Si Si O O Si O O O Si Si Si Si O O O O Si O O O Si O O O O O O O O Si O O O O O O O O O Si O Si O Si O Si O O O Hf O O Hf O Hf Hf Hf O O Hf Hf O Hf O O O Hf O Hf O O O O O Hf Hf O O Hf O Hf O O O O O O Hf Hf O O Hf O O O O O Hf O Hf O O O Hf O Hf O O O Hf Hf O O Hf O O O O O In In O O O O In Mg In O In O In O O O O Mg", "tags": "0111101011101010110111000111001100110100100001010011111111011110001000012122112121212112222112111121222122111121111221221211222222122112121121211111111111111111111", "positions_angstrom": [[6.169, 8.598, 8.543], [1.202, 10.13, 11.3], [9.755, 3.154, 9.83], [10.156, 9.922, 10.799], [8.306, 6.529, 14.745], [3.147, 6.063, 6.784], [2.833, 5.302, 11.176], [7.966, 6.501, 6.041], [5.391, 8.084, 9.841], [8.104, 8.243, 12.161], [9.563, 6.058, 15.66], [3.481, 0.656, 8.204], [7.617, 5.134, 14.322], [1.668, 5.991, 7.474], [6.519, 8.668, 12.155], [1.436, 3.488, 6.175], [7.585, 5.906, 18.076], [7.354, 9.253, 15.711], [7.749, 8.847, 8.735], [5.0, 6.566, 11.927], [5.015, 1.358, 10.198], [1.67, 7.596, 11.496], [9.06, 3.06, 6.521], [9.16, 4.525, 7.165], [2.323, 1.757, 8.392], [9.988, 4.034, 11.203], [7.414, 4.082, 13.09], [1.673, 6.225, 10.568], [2.502, 4.258, 5.162], [5.231, 5.897, 5.384], [8.863, 7.89, 9.402], [8.524, 4.335, 11.914], [0.892, 1.212, 8.913], [1.892, 6.64, 8.954], [5.176, 8.083, 11.436], [1.253, 9.704, 14.848], [6.396, 6.218, 6.528], [2.248, 9.037, 11.961], [6.425, 4.864, 7.465], [9.197, 1.808, 7.554], [8.618, 7.326, 13.375], [5.918, 7.503, 7.384], [6.14, 3.351, 6.888], [2.119, 2.193, 6.839], [5.834, 2.175, 7.958], [2.854, 2.771, 9.536], [3.899, 4.96, 5.812], [3.86, 9.041, 11.687], [10.445, 3.09, 5.58], [4.702, 3.563, 6.139], [2.295, 9.966, 16.105], [7.391, 2.478, 13.505], [0.253, 5.426, 10.766], [0.361, 3.222, 12.305], [3.563, 4.833, 13.454], [4.061, 2.636, 10.62], [5.818, 4.209, 12.781], [9.314, 0.639, 10.115], [7.493, 2.953, 6.006], [3.631, 2.28, 12.164], [8.281, 7.342, 10.808], [10.204, 8.736, 9.697], [2.116, 0.852, 19.889], [9.209, 6.753, 8.372], [0.376, 6.528, 6.554], [5.028, 0.92, 8.622], [9.171, 9.49, 12.041], [9.854, 1.72, 9.037], [5.696, 10.062, 8.122], [9.309, 6.097, 6.924], [1.32, 4.409, 7.535], [4.397, 5.059, 11.95], [7.389, 10.057, 22.02], [4.612, 1.257, 14.823], [2.136, 2.322, 23.786], [5.64, 3.693, 22.311], [7.521, 3.311, 18.156], [3.822, 8.445, 18.215], [3.891, 6.277, 23.413], [2.122, 6.107, 19.923], [2.139, 3.692, 22.313], [5.489, 9.662, 18.448], [9.139, 8.943, 22.313], [9.048, 0.989, 19.558], [5.642, 5.131, 23.837], [7.376, 2.156, 19.753], [0.406, 7.253, 19.779], [7.388, 7.531, 21.829], [0.391, 6.278, 23.413], [0.386, 7.53, 21.829], [9.139, 7.573, 23.786], [7.347, 8.765, 18.421], [2.208, 9.851, 18.404], [5.641, 10.382, 23.836], [2.193, 4.696, 18.399], [5.891, 0.856, 19.494], [0.406, 3.259, 18.025], [9.218, 3.439, 20.172], [2.136, 7.572, 23.788], [2.038, 8.691, 20.133], [2.138, 8.942, 22.315], [7.391, 6.278, 23.412], [3.884, 7.53, 21.83], [0.546, 8.37, 17.955], [0.39, 1.029, 23.411], [0.389, 10.056, 22.023], [0.417, 1.988, 19.68], [5.758, 6.144, 19.906], [3.877, 0.491, 18.129], [2.163, 5.683, 16.33], [0.386, 2.28, 21.827], [5.534, 3.336, 20.066], [0.314, 5.803, 18.16], [9.098, 4.672, 18.532], [7.434, 7.23, 19.72], [9.139, 10.381, 23.837], [3.883, 2.28, 21.827], [0.64, 6.924, 16.393], [0.391, 4.807, 22.024], [2.14, 10.38, 23.837], [2.105, 3.414, 20.127], [5.637, 2.323, 23.782], [5.087, 4.294, 16.146], [3.966, 7.103, 19.757], [2.142, 5.13, 23.838], [3.89, 1.029, 23.411], [9.137, 2.323, 23.782], [3.89, 4.806, 22.023], [5.637, 7.572, 23.785], [9.14, 3.694, 22.311], [7.362, 10.005, 14.268], [7.39, 1.029, 23.409], [3.889, 10.056, 22.023], [9.312, 8.639, 20.153], [7.459, 7.625, 15.62], [5.639, 8.944, 22.312], [3.874, 2.007, 19.612], [7.385, 2.282, 21.826], [2.233, 9.54, 13.538], [0.606, 1.975, 16.291], [9.141, 5.132, 23.837], [5.52, 8.64, 20.215], [7.39, 4.809, 22.021], [0.555, 0.624, 17.915], [4.812, 4.054, 10.654], [4.07, 5.875, 15.295], [5.801, 4.684, 18.13], [9.167, 6.086, 20.022], [2.098, 2.801, 15.256], [0.494, 8.318, 15.016], [5.912, 9.616, 16.427], [9.246, 9.786, 18.351], [3.966, 2.627, 16.083], [2.124, 3.329, 13.229], [3.939, 5.653, 18.286], [4.254, 9.759, 15.048], [9.423, 2.581, 15.7], [8.59, 1.11, 14.561], [3.391, 3.034, 17.957], [0.277, 0.503, 14.774], [8.579, 10.076, 16.432], [4.207, 7.778, 14.727], [5.365, 2.227, 13.324]]}, "structure_after_r2SCAN": {"cell_angstrom": [10.5, 10.5, 29.0], "elements": "Si O O Si Si O O O O Si O O O Si O Si O Si O O O O Si O Si Si Si Si O O Si O O O Si Si Si Si O O O O Si O O O Si O O O O O O O O Si O O O O O O O O O Si O Si O Si O Si O O O Hf O O Hf O Hf Hf Hf O O Hf Hf O Hf O O O Hf O Hf O O O O O Hf Hf O O Hf O Hf O O O O O O Hf Hf O O Hf O O O O O Hf O Hf O O O Hf O Hf O O O Hf Hf O O Hf O O O O O In In O O O O In Mg In O In O In O O O O Mg", "tags": "0111101011101010110111000111001100110100100001010011111111011110001000012122112121212112222112111121222122111121111221221211222222122112121121211111111111111111111", "positions_angstrom": [[6.169, 8.598, 8.543], [1.22, 10.135, 11.245], [9.745, 3.166, 9.793], [10.168, 9.929, 10.77], [8.262, 6.52, 14.679], [3.147, 6.063, 6.784], [2.802, 5.288, 11.187], [7.966, 6.501, 6.041], [5.39, 8.058, 9.822], [8.121, 8.244, 12.131], [9.507, 6.058, 15.612], [3.481, 0.656, 8.204], [7.584, 5.128, 14.247], [1.668, 5.991, 7.474], [6.532, 8.646, 12.117], [1.436, 3.488, 6.175], [7.576, 5.845, 17.93], [7.325, 9.246, 15.583], [7.749, 8.847, 8.735], [4.984, 6.567, 11.913], [5.013, 1.38, 10.191], [1.67, 7.597, 11.473], [9.06, 3.06, 6.521], [9.16, 4.525, 7.165], [2.323, 1.757, 8.392], [9.966, 4.052, 11.156], [7.402, 4.081, 13.01], [1.663, 6.223, 10.554], [2.502, 4.258, 5.162], [5.231, 5.897, 5.384], [8.873, 7.899, 9.386], [8.501, 4.367, 11.841], [0.892, 1.212, 8.913], [1.892, 6.64, 8.954], [5.182, 8.072, 11.412], [1.242, 9.689, 14.743], [6.396, 6.218, 6.528], [2.263, 9.039, 11.898], [6.425, 4.864, 7.465], [9.197, 1.808, 7.554], [8.647, 7.324, 13.335], [5.918, 7.503, 7.384], [6.14, 3.351, 6.888], [2.119, 2.193, 6.839], [5.834, 2.175, 7.958], [2.852, 2.797, 9.503], [3.899, 4.96, 5.812], [3.876, 9.047, 11.638], [10.445, 3.09, 5.58], [4.702, 3.563, 6.139], [2.26, 10.017, 16.002], [7.395, 2.478, 13.408], [0.235, 5.444, 10.74], [0.324, 3.232, 12.261], [3.581, 4.828, 13.428], [4.061, 2.67, 10.578], [5.812, 4.204, 12.696], [9.311, 0.65, 10.122], [7.493, 2.953, 6.006], [3.621, 2.326, 12.114], [8.313, 7.34, 10.79], [10.208, 8.757, 9.659], [2.107, 0.787, 19.762], [9.209, 6.753, 8.372], [0.376, 6.528, 6.554], [5.028, 0.92, 8.622], [9.194, 9.488, 12.019], [9.854, 1.72, 9.037], [5.696, 10.062, 8.122], [9.309, 6.097, 6.924], [1.32, 4.409, 7.535], [4.396, 5.056, 11.917], [7.383, 9.962, 21.875], [4.597, 1.257, 14.708], [2.129, 2.226, 23.64], [5.633, 3.598, 22.165], [7.525, 3.242, 18.01], [3.814, 8.385, 18.07], [3.885, 6.182, 23.268], [2.121, 6.036, 19.788], [2.133, 3.596, 22.168], [5.482, 9.603, 18.315], [9.132, 8.848, 22.168], [9.038, 0.913, 19.43], [5.636, 5.036, 23.691], [7.387, 2.086, 19.608], [0.402, 7.174, 19.638], [7.381, 7.436, 21.684], [0.385, 6.183, 23.268], [0.38, 7.435, 21.683], [9.133, 7.478, 23.641], [7.338, 8.692, 18.271], [2.2, 9.798, 18.286], [5.634, 10.286, 23.691], [2.19, 4.638, 18.265], [5.912, 0.79, 19.339], [0.42, 3.196, 17.889], [9.216, 3.371, 20.02], [2.13, 7.476, 23.643], [2.032, 8.612, 19.998], [2.132, 8.847, 22.169], [7.384, 6.183, 23.267], [3.878, 7.435, 21.684], [0.56, 8.304, 17.818], [0.383, 0.934, 23.266], [0.383, 9.961, 21.877], [0.411, 1.923, 19.544], [5.747, 6.071, 19.763], [3.871, 0.425, 18.022], [2.159, 5.627, 16.196], [0.379, 2.185, 21.681], [5.531, 3.263, 19.929], [0.321, 5.74, 18.029], [9.095, 4.613, 18.374], [7.423, 7.155, 19.569], [9.133, 10.286, 23.691], [3.876, 2.185, 21.682], [0.643, 6.869, 16.265], [0.384, 4.712, 21.878], [2.134, 10.285, 23.692], [2.103, 3.341, 19.988], [5.63, 2.228, 23.637], [5.101, 4.263, 16.02], [3.956, 7.041, 19.61], [2.136, 5.035, 23.693], [3.883, 0.934, 23.266], [9.13, 2.228, 23.637], [3.883, 4.711, 21.878], [5.63, 7.477, 23.639], [9.133, 3.599, 22.165], [7.334, 10.008, 14.15], [7.384, 0.934, 23.264], [3.882, 9.961, 21.878], [9.303, 8.561, 20.008], [7.365, 7.611, 15.503], [5.632, 8.849, 22.167], [3.871, 1.94, 19.472], [7.378, 2.187, 21.681], [2.258, 9.551, 13.466], [0.607, 1.919, 16.169], [9.134, 5.036, 23.691], [5.519, 8.561, 20.071], [7.384, 4.714, 21.875], [0.531, 0.564, 17.806], [4.795, 4.096, 10.585], [4.1, 5.882, 15.236], [5.798, 4.609, 17.999], [9.157, 6.011, 19.872], [2.078, 2.778, 15.154], [0.533, 8.278, 14.907], [5.901, 9.647, 16.307], [9.236, 9.718, 18.213], [3.95, 2.631, 15.94], [2.101, 3.387, 13.148], [3.935, 5.6, 18.136], [4.232, 9.772, 14.93], [9.424, 2.54, 15.607], [8.595, 1.089, 14.431], [3.398, 2.976, 17.825], [0.244, 0.462, 14.624], [8.591, 10.008, 16.292], [4.146, 7.788, 14.681], [5.375, 2.22, 13.234]]}, "run_times": ["melt and quench of 2 cells with the learned potential PET-MAD, 64 runs (163 atoms): 2,043 to 5,865 s each on 4 vCPUs (AMD EPYC, Intel Xeon).", "r²SCAN relaxation, 128 runs (163 atoms): 87 to 713 s each on 16 vCPUs (AMD EPYC, Intel Xeon).", "HSE06 single point, 4 runs (163 atoms): 634 to 851 s each on 16 vCPUs (AMD EPYC, Intel Xeon)."]}